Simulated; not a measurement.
{"formula": "Cu2TcCl6", "space_group": "R-3", "property": "Bader charges", "method": {"name": "r²SCAN+rVV10, with Bader's analysis of the density", "program": "our DFT code", "known_error": "In our tests on over 100 crystals, our DFT code's and VASP's mean charges of an element differed by 0.01 e in the median, and by about 0.3 e at most, in perchlorates, where our DFT code's match a calculation with all the electrons."}, "notes": ["A Bader charge is not an oxidation state: in a salt it's usually smaller, and in an alloy it also counts how the atoms share the space.", "Our own script averages the atoms' charges, and gives any maximum of the density on a bond between two like atoms of a non-metal or metalloid to those atoms.", "The remaining notes are on the crystal's structure and ground state.", "A non-collinear magnetic order, of which none was calculated, may be lower.", "Without a U, the gap in r²SCAN+rVV10 of a compound with moments on an open d shell can be several times too narrow.", "r²SCAN+rVV10 can choose the wrong magnetic order, or give one to a crystal that really has none."], "caution": "The crystal's structure or ground state is in some doubt; see the notes after the results.", "values": {"mean_charges_e": {"Cu": 0.73, "Tc": 1.63, "Cl": -0.52}, "mean_basin_volumes_Å3": {"Cu": 14.4, "Tc": 12.7, "Cl": 24.8}}, "structure": {"cell": {"a": 6.187, "c": 17.206}, "sites": [["Cu", "6c", 0, 0, 0.2551], ["Tc", "3a", 0, 0, 0], ["Cl", "18f", -0.0173, 0.3019, 0.9192]], "relaxed_in": "r²SCAN+rVV10", "starting_structure": "a calculated one, made by putting other elements into a structure from the Materials Project or the Crystallography Open Database and relaxing it with the learned potential PET-OMat"}, "ground_state": {"method": "r²SCAN+rVV10", "program": "our DFT code", "energy_above_hull_meV_per_atom": 0, "magnetic_order": "antiferromagnetic"}, "notes_on_the_results": {"notes": ["The remaining notes are on the crystal's structure and ground state.", "In its magnetic order, a distortion strains the crystal by up to 0.3% and shifts atoms by up to 0.02 Å, which is averaged out in the structure that is given."]}, "run_times": {"this_property": ["Our DFT code, r²SCAN+rVV10 single point with Bader charges (18 atoms, 108 k-points, spin-polarised): 52 s on 16 vCPUs (AMD EPYC)."]}}